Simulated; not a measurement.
{"formula": "ZnInGeAs3", "space_group": "Cm", "property": "point defect", "of": {"defect": "Al on Ge's site"}, "method": {"name": "r²SCAN+rVV10 supercell at one k-point, searched from several starting structures in PBEsol, corrected for its size, and set against HSE06's band edges", "program": "VASP 6.6.1, with our DFT code for the band edges and the permittivity, and pydefect 0.10.1 for the correction", "known_error": "Twenty-four acceptors' levels were 0.26 eV from measured ones on average, and mostly too deep; formation energies were 0.5 eV off for Schottky and Frenkel pairs, nearly all in halides, and a like calculation of neutral oxygen vacancies was 0.8 eV off; those tests had no host whose gap r²SCAN closes."}, "notes": ["Charges from +1 to −1 were calculated, in a supercell of 48 atoms whose images lie 10.0 Å apart. There, at one mean-value k-point, away from Γ, VASP relaxed eight defect structures with PBEsol, and then, with r²SCAN+rVV10, the best at each charge that the defect held. A relaxation stops, often at its first step in the second functional, once it is predicted to gain under 4 meV more in the first or 8 meV in the second, and that gain is counted. One that runs out of steps may have up to 50 meV left. The size correction (after Kumagai and Oba) uses a static permittivity of 14.4 to 15.1 by axis, from our DFT code's perturbation theory with r²SCAN. That functional gives this crystal next to no gap, so the permittivity is a rough one, from a coarse k-mesh that avoids the points of high symmetry."], "caution": "Some of these results are doubtful; see the notes after them.", "structure": {"cell": {"a": 13.531, "b": 4.082, "c": 5.804, "beta": 115.29}, "sites": [["Zn", "2a", 0, 0, 0], ["In", "2a", 0.3321, 0, 0.3172], ["Ge", "2a", 0.662, 0, 0.6373], ["As", "2a", 0.1545, 0, 0.8793], ["As", "2a", 0.5065, 0, 0.229], ["As", "2a", 0.8328, 0, 0.5982]], "relaxed_in": "r²SCAN+rVV10", "starting_structure": "a calculated one from the Alexandria database"}, "values": {"host_band_gap_eV": 0.3, "stable_charges": [0, -1], "transition_levels": [{"charges": "0/-1", "above_valence_band_eV": 0.05, "below_conduction_band_eV": 0.26, "kind": "shallow acceptor"}], "formation_energy_with_fermi_level_at_valence_band_top_eV": {"0": 0.14, "-1": 0.19}, "formation_energy_with_fermi_level_in_mid_gap_eV": 0.04, "growth_for_these_energies": {"favours_the_defect": "most", "chemical_potentials_from_elements_at_0_K_eV": {"Al": -1.01, "Ge": -0.26}, "in_equilibrium_with": ["the phases into which the crystal would decompose, in its place", "solid InAs from the Materials Project", "solid ZnGeAs₂ from the Materials Project", "solid Zn₃As₂ from the Materials Project", "solid ZnAs₂ from the Materials Project", "solid InAlAs₂ from Alexandria"]}}, "ground_state": {"method": "r²SCAN+rVV10", "program": "our DFT code", "energy_above_hull_meV_per_atom": 26, "magnetic_order": "none"}, "notes_on_the_results": {"notes": ["Aligned by the mean electrostatic potential, HSE06's valence-band top lies 0.17 eV below r²SCAN+rVV10's, and its conduction-band bottom 0.14 eV above r²SCAN+rVV10's, whose gap is 0.00 eV with the supercell's settings. Since its bands meet or nearly do, r²SCAN+rVV10's edges needn't be the same states as HSE06's, so whatever rests on them is rough. Unless it is said below, a deep level stays put while those edges move, so its depth changes by that edge's shift.", "The level (0/−1) is shallow: no deeper state of its hole was found by a search that began in PBEsol, and a hydrogen-like model with a calculated band mass of 0.72 free-electron masses binds it by roughly 0.046 eV.", "At a charge of −1, it has 4 As at 2.39 to 2.50 Å, where Ge had 4 As at 2.40 to 2.50 Å.", "These energies put the crystal 26 meV per atom above its competing phases of other formulas, which is within the functional's error, so it is taken as level with them, which narrows the chemical potentials' range or fixes them.", "With the Fermi level less than 0.12 eV below the conduction-band bottom its energy is below zero, so it would form until it had pushed the Fermi level back.", "With so narrow a gap in r²SCAN the bands are far from parabolic, so the band mass is rough, and so is a shallow level's depth. Only the nearest neighbours are listed, so longer bonds may be left out.", "The remaining notes are on the crystal's structure and ground state.", "The ground state's bands, in r²SCAN+rVV10, touch or overlap only slightly, and that functional can close a real gap."]}, "run_times": {"this_property": ["Our DFT code, r²SCAN single point, 2 runs (6 atoms): 9 s (64 k-points) and 33 s (576 k-points) on 4 vCPUs.", "Our DFT code, r²SCAN single point with band energies, 2 runs (6 atoms, 320 k-points): 16 s (bands at 414 k-points) and 26 s (bands at 1,353 k-points) on 16 vCPUs (AMD EPYC).", "Our DFT code, r²SCAN single point with band energies, 2 runs (6 atoms): 9 s (135 k-points, bands at 4 k-points) and 12 s (320 k-points, bands at 15 k-points) on 4 vCPUs (AMD EPYC).", "Our DFT code, HSE06 single point with band energies, 4 runs (6 atoms, 135 k-points): from 96 s (bands at 4 k-points) to 2.7 min (bands at 6 k-points) on 16 vCPUs (AMD EPYC), summing to 9.1 min.", "Our DFT code, r²SCAN DFPT permittivity and Born charges with their ground state (6 atoms, 72 k-points): 81 s on 16 vCPUs (AMD EPYC).", "Our DFT code, r²SCAN DFPT Γ-point phonons with their ground state (6 atoms, 72 k-points): 6.0 min on 16 vCPUs (AMD EPYC).", "pydefect, finite-size charge corrections, 7 runs: 2 s each on 4 vCPUs (AMD EPYC), summing to 14 s.", "Its runs, timed or not, include those on the perfect crystal, and any on an element, but not those behind its hull of competing phases."]}}